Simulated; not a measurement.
{"formula": "Zr3FePd12", "space_group": "P4/mmm", "property": "altermagnetism and spin splitting", "method": {"name": "r²SCAN", "program": "dft", "known_error": "Its classing of a given order agreed with a second analysis for all 137 antiferromagnets in our tests, so it is as sure as the calculated order and structure."}, "notes": ["In the calculated order, spins are opposed in half of the Fe–Fe pairs at 3.97 Å and in all at 5.62 Å. The real crystal's pattern can be another.", "The remaining notes are on the crystal's structure and ground state.", "r²SCAN can give a metal moments that are too large, or that the real one lacks, and can choose the wrong order."], "structure": {"cell": {"a": 3.974, "c": 15.814}, "sites": [["Zr", "1a", 0, 0, 0], ["Zr", "2g", 0, 0, 0.2575], ["Fe", "1b", 0, 0, 0.5], ["Pd", "1c", 0.5, 0.5, 0], ["Pd", "1d", 0.5, 0.5, 0.5], ["Pd", "2h", 0.5, 0.5, 0.2525], ["Pd", "4i", 0, 0.5, 0.1263], ["Pd", "4i", 0, 0.5, 0.38]], "relaxed_in": "r²SCAN", "starting_structure": "a calculated one from the Alexandria database"}, "values": {"is_altermagnet": false, "largest_spin_moment_within_a_sphere_μB": 3.67}, "ground_state": {"method": "r²SCAN", "program": "dft", "energy_above_hull_meV_per_atom": 0, "magnetic_order": "antiferromagnetic"}, "notes_on_the_results": {"notes": ["It isn't an altermagnet, since a translation takes one spin's atoms to the other's, which makes the two spins' bands the same at every k-point. None of the orders that were searched is one."]}}